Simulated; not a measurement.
{"property": "XPS core-level shifts at a defect", "host": "zinc-blende InP", "formula": "InP", "space_group": "F-43m", "defect": "Be on a site of In next to a vacancy of P", "symbol": "Be_In–v_P(0)", "charge": 0, "series": ["Core-level shifts of Be in zinc-blende InP", "Core-level shifts of the host's atoms around a guest on a site of In next to a vacancy of P in zinc-blende InP"], "method": "Every value is calculated by DFT, and not measured, in the plane-wave PAW program VASP 6.6.1. The cell has 216 sites, on a lattice from r²SCAN in our DFT code, with one mean-value k-point, a cutoff of 320 eV and the PAW files Be_GW, In and P_GW. The In that gets a hole has In_d instead, whose d shell is in the valence, both with the hole and without, but not in the relaxation or the table of atoms. The start is the lowest state of this charge in an earlier search of many sites, shapes and spins, in r²SCAN and HSE06. Its relaxation is in the meta-GGA r²SCAN, as a closed shell. That state's bonds, charges and core levels are used to choose at most three atoms, within 5.5 Å of the defect. On that structure, r²SCAN, the screened hybrid HSE06 and the GGA PBEsol give each one's binding energy as the difference of two total energies (ΔSCF), without and with a whole core hole. Its electron leaves the cell, the valence electrons relax, and the atoms and the other core electrons are held. The hole has no spin, and there is no spin–orbit coupling. Such an energy holds a constant of the PAW file, so only its shift is given, from a reference in the same supercell. Our own code aligns each cell with the perfect one by its far atoms' core levels, and takes out the potential of a charged defect's images, as Kumagai and Oba's point charges (Phys. Rev. B 89, 195205) in the crystal's calculated static permittivity. Bader charges are from critic2, with the smooth valence density summed in the whole density's basins, so they can differ from all-electron ones. The warm-ups start from neutral atoms' density, which in a charged cell draws a harmless warning from VASP's mixer (BRMIX).", "definitions": "A positive shift is to a higher binding energy. It's that between two peaks of one sample, with one Fermi level, in the limit of few defects. A defect that moves the Fermi level also moves all the peaks together, which isn't counted. A charged defect's own potential is counted, with no screening by free carriers or by a nearby defect of the other sign. The initial-state part is from the Kohn–Sham core level in the ground state, and the screening part is the rest, which is negative where the electrons screen the hole better than at the reference. The final state is the one that an SCF with a closed shell reached, and there are no satellites, widths or intensities. Few atoms lie beside a dilute defect, so a shift doesn't show that its peak could be seen. A small v is a vacancy.", "lab_check": "This method missed its lab check, whose mark was a mean miss of 25%. On 36 shifts of a host's atom with one or two known bonds changed, r²SCAN's mean miss was 0.63 eV, or 56% of the measured shifts' mean size (59% in HSE06 and 52% in PBEsol). Of the 34 that were measured at 0.3 eV or more, it gave 33 the right sign and 1 almost no shift, but it gave the smaller shift of Si–H in silicon the wrong sign. All are lines of O, C, Si, Ge or As, so no metal's line was checked, and none was measured at a lone defect in a bulk crystal. They are of the same bond at a surface, at an interface or in a film, where its strain, screening and charge differ. Our shift was too large in 13 of the 14 where our defect was charged (mostly O–H), and too small in 15 of the 22 where it was neutral. On 6 shifts between two forms of a guest, mostly in heavily doped or implanted samples, r²SCAN's mean miss was 2.55 eV (89%), with every sign right. Most of that miss is from two shifts in SiO₂ between forms of opposite charge, which it made about 2.5 times too large.", "known_error": "In our tests in r²SCAN, a cell about twice as large moved 35 shifts at 16 charged defects by a mean 0.02 eV (1.5% of their mean size) and at most 0.08, and 12 shifts at 6 neutral ones by a mean 0.04 eV (6%) and at most 0.15, at a deep defect in silicon. A cutoff of 600 eV with harder PAW files for the light elements moved 20 shifts by a mean 0.01 eV (0.7%). Like atoms' core levels in the perfect cells differ by up to 0.04 eV, and mostly by under 0.01, so a shift of under 0.1 eV means little. Searching 61 defects again, with three times the random moves, found a lower state at 7 of their 183 stable charges (4%).", "notes": ["Any electrons in the empty site are counted in its neighbours' Bader charges, and can be shared out unevenly among like atoms, so only their sum is reliable.", "With one k-point, atoms that should be alike beside a deep defect in silicon can differ in their places and shifts, and the most shifted of them is the one given. This host's narrow gap probably gives it the same error.", "For Be 1s, r²SCAN's initial-state shifts are rough, and so are its screening parts. The whole shifts aren't affected.", "In our tests on a few gas molecules, the frozen core of this PAW file for P made P 2p shifts about 8% larger than all-electron ΔSCF's in PySCF."], "lines": [{"line": "Be 1s", "atom": "Be1", "which": "the defect's own Be", "neighbours_in_r²SCAN": "3 P at 2.14 Å", "Bader_charge_in_r²SCAN_e": 1.57, "against": "the line of Be_In(-1) in the same crystal", "shift_eV": {"r²SCAN": 0.58, "HSE06": 0.62, "PBEsol": 0.53}, "agreement_between_methods": "The three methods agree on the sign. They span 0.09 eV, or 16% of their mean size.", "alignment_and_images_included_in_r²SCAN_eV": 0.13, "reference_sites_in_r²SCAN": [{"neighbours": "4 P at 2.24 Å", "Bader_charge_e": 1.57}]}, {"line": "P 2p", "atom": "P6", "which": "the P whose bonds the defect changes most, or one of several such, which is on or near a site of its own, 2.1 Å from the nearest part of the defect", "neighbours_in_r²SCAN": "1 Be at 2.14 Å and 3 In at 2.57 to 2.58 Å", "Bader_charge_in_r²SCAN_e": -1.16, "against": "the line of P in the perfect crystal", "shift_eV": {"r²SCAN": -0.09, "HSE06": -0.1, "PBEsol": -0.09}, "agreement_between_methods": "The three methods agree that it's within 0.1 eV of zero. They span 0.01 eV.", "parts_in_r²SCAN_eV": {"initial_state": -0.17, "screening": 0.08}, "alignment_and_images_included_in_r²SCAN_eV": -0.08, "reference_sites_in_r²SCAN": [{"neighbours": "4 In at 2.56 Å", "Bader_charge_e": -0.82}]}, {"line": "In 3d", "atom": "In2", "which": "the In whose bonds the defect changes most, or one of several such, which is on or near a site of its own, 2.1 Å from the nearest part of the defect", "neighbours_in_r²SCAN": "3 P at 2.60 to 2.66 Å and 1 In at 3.17 Å", "Bader_charge_in_r²SCAN_e": 0.57, "against": "the line of In in the perfect crystal", "shift_eV": {"r²SCAN": -0.07, "HSE06": -0.03, "PBEsol": -0.08}, "agreement_between_methods": "The three methods agree that it's within 0.1 eV of zero. They span 0.05 eV.", "parts_in_r²SCAN_eV": {"initial_state": 0.1, "screening": -0.17}, "alignment_and_images_included_in_r²SCAN_eV": -0.08, "reference_sites_in_r²SCAN": [{"neighbours": "4 P at 2.56 Å", "Bader_charge_e": 0.82}]}], "structure_in_r²SCAN": {"shape": "One Be lies 0.61 Å from a 4-fold site of In, with 3 P at 2.14 Å. A 4-fold site of P is empty, 3.17 Å from the Be. Of the host's other atoms, these have drawn together: In–In from 4.18 to 3.17 Å.", "largest_force_eV_per_Å": 0.04, "triplet_above_the_closed_shell_at_this_structure_and_k_point_eV": 1.54, "references": {"Be_In(-1)": "One Be lies on a 4-fold site of In, with 4 P at 2.24 Å."}, "primitive_cell_Å": ["2.9534 -2.9534 0.0000", "-2.9534 0.0000 -2.9533", "2.9534 2.9534 0.0000"], "supercell_matrix": [[-3, -6, -3], [-3, 0, 3], [-3, 0, -3]], "nearest_image_Å": 17.7}, "run_times": ["r²SCAN relaxation in VASP, with core levels and a triplet's single point, 2 runs (215 to 216 atoms): 1,553 to 4,631 s each on 16 vCPUs (AMD EPYC).", "r²SCAN relaxation of the perfect cell in VASP, with core levels (216 atoms): 286 s on 16 vCPUs (Intel Xeon).", "r²SCAN single point in VASP, and its Bader charges in critic2, 3 runs (215 to 216 atoms): 446 to 538 s each on 16 vCPUs (AMD EPYC, Intel Xeon).", "r²SCAN single points without a core hole and with each, in VASP, from a semilocal warm-up, 5 runs (215 to 216 atoms): 763 to 1,867 s each on 16 vCPUs (AMD EPYC, Intel Xeon).", "HSE06 single point without a core hole, in VASP, from a semilocal warm-up, 5 runs (215 to 216 atoms): 1,738 to 2,700 s each on 16 vCPUs (AMD EPYC, Intel Xeon).", "HSE06 single point with a core hole, in VASP, from a semilocal warm-up, 6 runs (215 to 216 atoms): 1,450 to 2,738 s each on 16 vCPUs (AMD EPYC).", "PBEsol single points without a core hole and with each, in VASP, from a semilocal warm-up, 5 runs (215 to 216 atoms): 291 to 674 s each on 16 vCPUs (AMD EPYC).", "PBEsol single point without a core hole, in VASP, from a semilocal warm-up (216 atoms): 126 s on 16 vCPUs (Intel Xeon)."]}